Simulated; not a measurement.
{"formula": "MgRhIrGa", "space_group": "F-43m", "property": "Mössbauer parameters", "of": {"nucleus": "193Ir"}, "method": {"name": "r²SCAN", "program": "dft", "known_error": "In our tests its isomer shifts missed 7 measured ones by 0.12 mm/s on average, of a range of 2.5, but none was in an alloy."}, "notes": ["The parameters are for atoms at rest. They are calculated with harder PAW data than usual. Velocities are for the γ ray of 73 keV.", "The isomer shift is against Ir metal, from the density at the nucleus by a straight line that is fitted to the measured shifts of 7 sites. So few sites make the known error itself unsure, and five of them are complex ions, which we calculated in salts of our own choice.", "The values leave out spin–orbit coupling."], "values": {"sites": {"Ir": {"isomer_shift_mm_per_s": -0.75, "quadrupole_splitting_mm_per_s": 0}}}, "structure": {"cell": {"a": 6.068}, "sites": [["Mg", "4a", 0, 0, 0], ["Rh", "4c", 0.25, 0.25, 0.25], ["Ir", "4d", 0.75, 0.75, 0.75], ["Ga", "4b", 0.5, 0.5, 0.5]], "relaxed_in": "r²SCAN", "starting_structure": "a calculated one from the Open Quantum Materials Database"}, "ground_state": {"method": "r²SCAN", "program": "dft", "energy_above_hull_meV_per_atom": 2, "magnetic_order": "none"}, "notes_on_the_results": {"notes": ["By Löwdin's projections, Ir's d orbitals hold 8.37 electrons. These counts move charge from anions to cations, so they compare only between sites with like neighbours, and to about 0.03 electron."]}, "run_times": {"this_property": ["r²SCAN single point with electric field gradients, 2 runs (4 atoms, 800 eV cutoff): 44 s (19×19×19 k-mesh) and 93 s (26×26×26 k-mesh) on 4 vCPUs (AMD EPYC).", "r²SCAN single point (4 atoms, 16×16×16 k-mesh): 14 s on 4 vCPUs (AMD EPYC).", "Together these used 10 vCPU-minutes."]}}